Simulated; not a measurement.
{"formula": "CsTmSiS4", "space_group": "P2_12_12_1", "property": "electronic permittivity and Born charges", "method": {"name": "HSE06 perturbation theory, with the ions held, on the structure from r²SCAN+rVV10", "program": "our DFT code", "known_error": "In our tests of HSE06 on 19 crystals without moments, the electronic permittivity was typically 2% from the measured one, and at worst 35% too low, but no tested crystal had 4f in the core."}, "notes": ["The indices and the reflectance, at normal incidence, hold well below the gap and above the vibrations, and the polarisability is by Clausius and Mossotti's relation. A single permittivity is a mean over directions, and the single index and the reflectance follow from the mean electronic permittivity. The principal indices are listed lowest first, and the birefringence is their spread.", "Tensors have x along a and y in the plane of a and b, and a Born tensor is that of the atom at its site's listed position, with a row for each direction of the field. An element's sites are numbered in the structure's order.", "The structure's stability wasn't tested in HSE06.", "The remaining notes are on the crystal's structure and ground state.", "Tm is calculated as trivalent, with its 4f electrons held in the core, so their moment and levels are left out. Its PAW file is pslibrary's, regenerated with an added f projector that was set by agreement with VASP.", "Tm's empty 4f level may really lie below the conduction band, and narrow the gap.", "The gap in r²SCAN+rVV10 is usually too narrow, unless a real 4f level lies inside it."], "values": {"electronic_permittivity": 4.21, "refractive_index": 2.05, "principal_refractive_indices": [1.936, 2.088, 2.123], "birefringence": 0.188, "reflectance_below_the_gap": 0.119, "electronic_polarisability_Å3_per_formula_unit": 22.4, "electronic_permittivity_tensor": [[4.51, 0, 0], [0, 4.36, 0], [0, 0, 3.75]], "born_charges_e": [{"site": "Cs", "mean": 1.46, "tensor": [[1.17, -0.01, -0.01], [-0.01, 1.29, 0.04], [-0.01, 0.05, 1.92]]}, {"site": "Tm", "mean": 3.3, "tensor": [[4.17, -0.03, 0.18], [-0.06, 3.54, -0.04], [-0.09, 0.16, 2.19]]}, {"site": "Si", "mean": 2.37, "tensor": [[3.02, -0.08, 0.05], [-0.03, 2.49, -0.42], [-0.3, -0.05, 1.61]]}, {"site": "S1", "mean": -1.77, "tensor": [[-2.32, 0.07, 0.17], [0.11, -1.19, 0.03], [0.29, 0.07, -1.79]]}, {"site": "S2", "mean": -1.75, "tensor": [[-1.9, -0.04, 0], [-0.05, -2.07, -0.2], [-0.02, -0.07, -1.28]]}, {"site": "S3", "mean": -1.82, "tensor": [[-1.95, 0.1, -0.2], [0.11, -2.32, 0.27], [-0.12, 0.18, -1.2]]}, {"site": "S4", "mean": -1.79, "tensor": [[-2.19, -0.36, -0.23], [-0.37, -1.75, 0.4], [-0.14, 0.21, -1.43]]}]}, "structure": {"cell": {"a": 6.25, "b": 6.625, "c": 17.516}, "sites": [["Cs", "4a", 0.0009, 0.0104, 0.0309], ["Tm", "4a", 0.2081, 0.5185, 0.7282], ["Si", "4a", 0.2099, 0.0211, 0.3321], ["S", "4a", 0.0578, 0.5158, 0.0958], ["S", "4a", 0.0632, 0.7458, 0.8523], ["S", "4a", 0.1011, 0.2454, 0.8431], ["S", "4a", 0.1039, 0.0787, 0.2194]], "relaxed_in": "r²SCAN+rVV10", "starting_structure": "a measured one from the Crystallography Open Database"}, "ground_state": {"method": "r²SCAN+rVV10", "program": "our DFT code", "energy_above_hull_meV_per_atom": 0, "magnetic_order_without_4f_moments": "none"}, "notes_on_the_results": {"notes": ["The field's first k-mesh was too coarse, so HSE06's response is from a finer one."]}, "run_times": {"this_property": ["Our DFT code, HSE06 single point (28 atoms, 9 k-points): 2.9 min on 16 vCPUs (AMD EPYC).", "Our DFT code, HSE06 DFPT permittivity and Born charges with their ground state, 2 runs (28 atoms): 15 min (9 k-points) and 2.4 h (18 k-points) on 32 vCPUs (AMD EPYC).", "Our DFT code, r²SCAN DFPT permittivity and Born charges with their ground state, 2 runs (28 atoms): 2.0 min (9 k-points) and 5.3 min (18 k-points, 4×4×4 k-mesh for the field's response in a reduced basis) on 16 vCPUs (AMD EPYC).", "Together these used 88 vCPU-hours."]}}